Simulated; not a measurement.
{"formula": "YbOCl", "space_group": "R-3m", "property": "vacancy", "of": {"defect": "Yb vacancy", "charge": 0}, "method": {"name": "r²SCAN+rVV10 supercell, relaxed in a fixed cell", "program": "dft", "known_error": "In 25 pure metals the vacancy's energy was 0.3 eV from the measured one on average and up to 1.1 eV off, and five vacancies other than O's in compounds with a gap were 0.2 to 1.1 eV too low; no alloy or metallic compound was checked, and of magnetic compounds only two oxides, whose O vacancies were 0.3 and 0.9 eV too high."}, "notes": ["It is in a ferromagnetic supercell of 72 atoms that repeats every 11.1 Å.", "Without a U, a semilocal functional misjudges the 4f shell of Yb. So a vacancy that changes the number of 4f electrons may be 1 eV or more off, and in an oxide one that adds to them is probably too cheap.", "In the compound the chemical potential of Yb is at most its element's, and wherever it is lower, the vacancy costs less by as much.", "Only the neutral defect was calculated, though in a crystal with a gap a charged one may cost less.", "The values leave out spin–orbit coupling.", "The remaining notes are on the crystal's structure and ground state.", "r²SCAN binds trivalent Yb too weakly, by about 0.6 eV for each Yb atom beyond its usual error, and divalent YbCl₂ by 0.4, in our tests against measurement. It also puts Yb's filled 4f levels too high, which narrows the gap of a compound of divalent Yb or closes it.", "Beside the open 4f shell of trivalent Ce, Eu or Yb, the gap in r²SCAN+rVV10 usually opens at the 4f levels, and was 4 to 8 times too narrow in our tests on five oxides.", "r²SCAN+rVV10 can choose the wrong magnetic order, or give one to a crystal that really has none."], "caution": "Some of these results are doubtful; see the notes after them.", "structure": {"cell": {"a": 3.71, "c": 27.546}, "sites": [["Yb", "6c", 0, 0, 0.1157], ["O", "6c", 0, 0, 0.1968], ["Cl", "6c", 0, 0, 0.3872]], "relaxed_in": "r²SCAN+rVV10", "starting_structure": "a calculated one from the Materials Project"}, "values": {"formation_energy_with_its_atom_put_in_its_element_eV": 12.93, "the_same_with_no_atom_moved_eV": 13.79, "element_as": "fcc Yb (space group Fm-3m)", "change_of_net_moment_muB": 0.0}, "ground_state": {"method": "r²SCAN+rVV10", "program": "dft", "energy_above_hull_meV_per_atom": 0, "magnetic_order": "ferromagnetic", "kind_of_order_is_decided_in_this_method": false}, "notes_on_the_results": {"notes": ["Relaxing moves the nearest atoms: 4 O by between 0.06 Å inwards and 0.35 Å outwards. The distances that shorten by 0.4 Å or more, to under 3.6 Å, are 1 Cl–O from 3.13 to 1.69 Å, 1 Cl–Yb from 4.61 to 3.53 Å, 1 Cl–Cl from 3.71 to 3.08 Å, 1 Cl–Cl from 3.71 to 3.30 Å, 1 Cl–O from 4.48 to 3.09 Å and 1 Cl–O from 4.85 to 3.58 Å. One further Cl atom moves by 1.7 Å.", "The crystal's gap in r²SCAN+rVV10 is 0.60 eV, and the vacancy leaves 1.0 empty states about 0.1 eV above the valence band. Further empty levels lie down to about 0.1 eV under the conduction band.", "Many real oxides, nitrides and halides trap a hole on one or two anions beside a cation's vacancy, and a functional without exact exchange tends to spread it. So such a vacancy's empty levels may lie much deeper in the gap, and nothing here shows that it is a shallow acceptor.", "A learned potential (PET-OMat) gave DFT its first guess, and found no other low minimum by pushing the atoms around this vacancy. Seven further starting structures for DFT had a new bond between two of the vacancy's anions, or one anion moved into the empty site. One of the first kind gave the lowest form. Also relaxed: the same site from its first guess, 0.17 eV higher (its largest move is O's 0.25 Å); the same site from a starting structure with bonded anions, 0.26 eV higher (its largest move is O's 1.30 Å and its shortest new contact is O–O at 1.35 Å); the same site from a starting structure with an anion in the empty site, 0.32 eV higher (its largest move is O's 1.32 Å and its shortest new contact is O–O at 1.35 Å); the same site from a starting structure with bonded anions, 0.85 eV higher.", "The remaining notes are on the crystal's structure and ground state.", "Only estimates put some other structures of this formula higher, so one may still be lower. They rest partly on a stored DFT result in the DFT code's r²SCAN, shifted by a fit to the scale of the DFT code's r²SCAN+rVV10, and partly on a structure that a learned potential relaxed, and DFT didn't.", "The magnetic order is undecided, since the lowest states are too close to rank with confidence.", "The gap depends on the order: in r²SCAN+rVV10 and on the same k-points, another state, with opposed spins and no net moment, has a gap that is 0.08 eV wider."]}, "run_times": {"this_property": ["The learned potential PET-OMat, relaxations of a supercell with a vacancy (71 atoms, 1 defect position): 27 s on 16 vCPUs (Intel Xeon).", "r²SCAN+rVV10 relaxation in a fixed cell, 10 runs (8 k-points, spin-polarised): from 61 s (71 atoms, 6 steps) to 3.4 min (71 atoms, 14 steps) on 16 vCPUs (AMD EPYC), summing to 22 min.", "r²SCAN+rVV10 single point, 8 runs (71 atoms, spin-polarised): from 38 s (8 k-points) to 5.3 min (36 k-points) on 16 vCPUs (AMD EPYC), summing to 12 min.", "r²SCAN+rVV10 single point, 2 runs (6 atoms, spin-polarised): 5 s (96 k-points) and 12 s (432 k-points) on 4 vCPUs (AMD EPYC).", "Together these used 9.0 vCPU-hours.", "Its runs, timed or not, include those on the perfect crystal, but not any shared ones behind its element's energy."]}}